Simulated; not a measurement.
{"formula": "PoO2", "space_group": "Fm-3m", "property": "point defect", "of": {"defect": "Nb on Po's site"}, "method": {"name": "r²SCAN supercell at one k-point, searched from several starting structures in PBEsol, relaxed in VASP, given its energies by single points in our DFT code, corrected for its size, and set against HSE06's band edges", "program": "VASP 6.6.1 for the supercells' structures, with our DFT code for their energies, our DFT code for the band edges and the permittivity, and pydefect 0.10.1 for the correction", "known_error": "Twenty donors' levels were 0.15 eV from measured ones on average, but the seven deeper than 0.1 eV were 0.4 off and the worst 1.4; formation energies were 0.5 eV off for Schottky and Frenkel pairs, nearly all in halides, and a like calculation of neutral oxygen vacancies was 0.8 eV off. All those tests but the oxygen vacancies' had VASP's energies for the supercells, and not our DFT code's. The cells weren't relaxed again in our DFT code, which would usually change the energies only slightly."}, "notes": ["Charges from +1 to −1 were calculated, in a supercell of 60 atoms whose images lie 10.2 Å apart. There, at one mean-value k-point, away from Γ, VASP relaxed eleven defect structures with PBEsol, and then, with r²SCAN, the best at each charge that the defect held. A relaxation stops, often at its first step in the second functional, once it is predicted to gain under 4 meV more in the first or 8 meV in the second, and that gain is counted. One that runs out of steps may have up to 50 meV left. The size correction (after Kumagai and Oba) uses a static permittivity of over 200.", "Where Nb has a partly filled d or f shell, its levels are less sure, since r²SCAN misplaces such a shell.", "Only the nearest neighbours are listed, so longer bonds may be left out. In such a compound of Po, HSE06's gap may be too wide as well as too narrow, and the levels' depths err with it. The edges' error also passes into the formation energies of charged states, and of those with a shallow or localised carrier.", "The remaining notes are on the crystal's structure and ground state.", "A real form can lie above another if it is made at high pressure or temperature. DFT can also misrank two forms, as r²SCAN puts rutile above anatase, and hcp Co above bcc.", "Nearly all the compounds of Po from which the hull is built are copies of like elements' compounds, so a missing competing phase is likelier than usual.", "Without spin–orbit coupling, the gap in r²SCAN of a compound of Pb, Bi or Po can be far wider than the real one, as it is in PbTe and Bi₂Te₃.", "With spin–orbit coupling a gap in r²SCAN is usually too narrow, so it needn't be nearer the real one than the gap without."], "caution": "Some of these results are doubtful; see the notes after them.", "values": {"host_band_gap_eV": 2.58, "stable_charges": [1, 0], "transition_levels": [{"charges": "+1/0", "above_valence_band_eV": 2.58, "below_conduction_band_eV": 0.0, "kind": "shallow donor"}], "formation_energy_with_fermi_level_at_valence_band_top_eV": {"+1": -1.9, "0": 0.68}, "formation_energy_with_fermi_level_in_mid_gap_eV": -0.61, "growth_for_these_energies": {"favours_the_defect": "most", "chemical_potentials_from_elements_at_0_K_eV": {"Nb": -6.46, "Po": 0.0}, "in_equilibrium_with": ["elemental Po", "solid Nb₂Po₄O₁₃ (structure by analogy)"]}}, "structure": {"cell": {"a": 5.453}, "sites": [["Po", "4a", 0, 0, 0], ["O", "8c", 0.25, 0.25, 0.25]], "relaxed_in": "r²SCAN", "starting_structure": "a measured one from the Crystallography Open Database"}, "ground_state": {"method": "r²SCAN", "program": "our DFT code", "energy_above_hull_meV_per_atom": 73, "magnetic_order": "none"}, "notes_on_the_results": {"notes": ["Aligned by the mean electrostatic potential, HSE06's valence-band top lies 0.51 eV below r²SCAN's, and its conduction-band bottom 0.13 eV above r²SCAN's, whose gap is 1.94 eV with the supercell's settings. These values leave out spin–orbit coupling, which narrows the ground state's gap by 0.62 eV. Unless it is said below, a deep level stays put while those edges move, so its depth changes by that edge's shift.", "The formation energies and levels are from single points in our DFT code with r²SCAN, at the same k-point, on the structures that VASP relaxed: the perfect cell's and the defect's at charges of +1, 0 and −1. The elements' energies are our DFT code's too, as the chemical potentials are. The structures, the spins, the orbitals that decide which states count and the band masses are VASP's. So are r²SCAN's own gap and band edges above.", "The level (+1/0) is shallow: no deeper state of its electron was found by a search that began in PBEsol, and a hydrogen-like model with a calculated band mass of 0.32 free-electron masses binds it by under 0.01 eV.", "At a charge of +1, it has 5 O at 1.91 to 2.52 Å, where Po had 8 O at 2.36 Å (of which 3 O are now 2.60 to 3.06 Å away).", "With the Fermi level at the valence-band top, the formation energy is 4.12 eV at a charge of −1. By these runs that charge is never stable, and in a larger cell the defect may not keep it.", "O₂ is taken as no richer than at 1000 K and 1 bar, and all else is at 0 K. With the Fermi level less than 1.90 eV above the valence-band top its energy is below zero, so it would form until it had pushed the Fermi level back.", "The remaining notes are on the crystal's structure and ground state.", "Its volume ends 9% smaller than in the measured structure from which it began, which is beyond the usual error.", "The crystal lies 73 meV per atom above another structure of this formula, one built by analogy with a form of TeO₂, in space group Pbca."]}, "run_times": {"this_property": ["Our DFT code, r²SCAN single point, 5 runs: from 2 s (3 atoms, 6×6×6 k-mesh) to 3.6 min (60 atoms, 1 k-point, spin-polarised) on 4 vCPUs, summing to 8.4 min.", "Our DFT code, HSE06 single point with band energies (3 atoms, 6×6×6 k-mesh, bands at 2 k-points): 9 s on 16 vCPUs (AMD EPYC).", "Our DFT code, r²SCAN single point with band energies (3 atoms, 432 k-points, bands at 4 k-points): 2 s on 4 vCPUs (AMD EPYC).", "Our DFT code, r²SCAN DFPT Γ-point phonons, permittivity and Born charges with their ground state (3 atoms, 6×6×6 k-mesh, 6×6×6 k-mesh for the field's response in a reduced basis, 10×10×10 k-mesh for the sum of the electric susceptibility): 22 s on 4 vCPUs (Intel Xeon 6975P-C).", "Our DFT code, r²SCAN DFPT Γ-point phonons with their ground state (3 atoms, 1,024 k-points): 1.9 min on 4 vCPUs (AMD EPYC 7R43).", "pydefect, finite-size charge corrections, 11 runs: 2 to 3 s each on 4 vCPUs, summing to 25 s.", "Its runs, timed or not, include those on the perfect crystal, and any on an element, but not those behind its hull of competing phases."]}}